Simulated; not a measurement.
{"formula": "Sc4Hf2C3S3", "space_group": "C2/c", "property": "orbital make-up of the electronic states", "method": {"name": "r²SCAN, with Löwdin's projections of the states", "program": "our DFT code", "known_error": "In our tests on 61 crystals, our DFT code and VASP agreed within 0.05 eV on a centre and 1 point on a share nine times in ten, but another choice of orbitals often changes a share by 10 to 60% of itself, and typically moves a centre by 0.1 eV, or by 0.3 for an early metal's d and 0.7 for a metal's p."}, "notes": ["Our DFT code projects the states on free atoms' orbitals, made orthogonal by Löwdin's method, and our own script averages over energy, so counts and shares are approximate.", "A shell's centre is the mean energy of the middle 80% of its filled states, over all its element's atoms, and its marks are the means around their 10% and 90% points. Its count includes its share of the bonds, so a formally empty shell has one too.", "Energies are from the Fermi level, and states are counted down to −17 eV. A shell may have gaps between its marks, so its centre is a mean and needn't be a level. Weight in a distant band can pull a mark far out, and the centre too.", "Densities of states are of both spins, and are converged to about 5%, except beside narrow peaks and in dips. Those at the Fermi level are averaged over about 0.1 eV, so beside a steep edge they take in its tail.", "The rest of the states lies in shells that aren't named, such as most elements' outer s, or in no orbital, as between the atoms. Most metals' empty p shells aren't projected on, so their neighbours' counts and shares take in part of that weight.", "The d shell of Sc is wide enough to take in part of the neighbours' states, so its weight in the filled states and at the Fermi level can be too high.", "These states are calculated without spin–orbit coupling, which would split Hf 5d."], "structure": {"cell": {"a": 10.257, "b": 5.927, "c": 12.432, "beta": 106.04}, "sites": [["Sc", "8f", 0.118, 0.0797, 0.1036], ["Sc", "8f", 0.2137, 0.086, 0.3962], ["Hf", "8f", 0.0526, 0.415, 0.9014], ["C", "4c", 0.25, 0.25, 0], ["C", "8f", 0.0799, 0.2602, 0.5], ["S", "4e", 0, 0.9147, 0.25], ["S", "8f", 0.1656, 0.4179, 0.25]], "relaxed_in": "r²SCAN", "starting_structure": "a calculated one from the Open Quantum Materials Database"}, "values": {"filled_shells": {"Sc 3d": {"electrons_per_atom": 1.8, "centre_eV": -3.36, "lower_mark_eV": null, "upper_mark_eV": -0.6}, "Hf 5d": {"electrons_per_atom": 2.8, "centre_eV": null, "lower_mark_eV": null, "upper_mark_eV": -1.1}, "C 2p": {"electrons_per_atom": 3.5, "centre_eV": -2.81, "lower_mark_eV": -4.3, "upper_mark_eV": -2.0}, "S 3p": {"electrons_per_atom": 4.7, "centre_eV": -4.75, "lower_mark_eV": -6.3, "upper_mark_eV": -2.9}}, "states_at_the_fermi_level_per_eV_per_atom": 0.28, "mean_states_per_eV_per_atom_in_ranges_from_the_fermi_level": {"−1.5 to 0 eV": 0.12, "−0.3 to 0 eV": 0.24, "0 to 0.3 eV": 0.34, "0 to 1.5 eV": 0.31}, "shares_at_the_fermi_level_percent": {"Sc 3d": 56, "Hf 5d": 30, "C 2p": 5, "S 3p": 4, "the rest": 4}, "states_at_the_fermi_level_per_eV_per_atom_of_its_element": {"Sc 3d": 0.47, "Hf 5d": 0.51, "C 2p": 0.058, "S 3p": 0.044}}, "ground_state": {"method": "r²SCAN", "program": "our DFT code", "energy_above_hull_meV_per_atom": 54, "magnetic_order": "none"}, "notes_on_the_results": {"notes": ["Part of Hf 5d lies far down, among the s bands, which pull its lower mark down to −10.7 eV, and can pull its centre too, which comes out at −4.15 eV, so neither is given as a value.", "Part of Sc 3d lies far down, among the s bands, which pull its lower mark down to −9.2 eV, so that isn't given as a value.", "Within 1.5 eV of the Fermi level the density of states, per eV and atom and averaged over about 0.1 eV, is highest (0.46) at the upper end of that range. Within 1.5 eV of the Fermi level it is lowest (0.022) at −1.15 eV."]}, "run_times": {"this_property": ["Our DFT code, r²SCAN single point with density of states (24 atoms, 7×7×7 k-mesh, 13×13×13 k-mesh for the density of states): 17 min on 16 vCPUs (Intel Xeon)."]}}